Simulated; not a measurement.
{"formula": "Na4Pt3TiO8", "space_group": "C2/m", "property": "doping limits", "method": {"name": "r²SCAN supercells of the charged native defects, at one k-point, corrected for their size, and set against HSE06's band edges", "program": "VASP 6.6.1, with our DFT code for the band edges and the permittivity, and pydefect 0.10.1 for the correction", "known_error": "Where two crystals' limits differed by 0.75 eV or more, the one with the lower value had reached the higher measured carrier density in 26 of 26 p-type pairs, mostly against three oxides, and 36 of 47 n-type ones, and in wide gaps the limits can be too hopeful by 0.7 eV or more."}, "notes": ["A limit is the Fermi level at which the first of these native defects costs nothing, and says nothing of whether a dopant dissolves or is shallow."], "caution": "Some of these results are doubtful; see the notes after them.", "structure": {"cell": {"a": 11.899, "b": 5.984, "c": 6.011, "beta": 114.91}, "sites": [["Na", "2a", 0, 0, 0], ["Na", "2b", 0, 0.5, 0], ["Na", "4f", 0.25, 0.25, 0.5], ["Pt", "2c", 0, 0, 0.5], ["Pt", "4e", 0.25, 0.25, 0], ["Ti", "2d", 0, 0.5, 0.5], ["O", "4i", 0.1839, 0, 0.7488], ["O", "4i", 0.3163, 0, 0.2503], ["O", "8j", 0.0395, 0.2603, 0.3245]], "relaxed_in": "r²SCAN", "starting_structure": "a calculated one from the Alexandria database"}, "values": {"host_band_gap_eV": 2.17, "p_type_limit_above_valence_band_eV": -0.38, "n_type_limit_below_conduction_band_eV": 1.54, "growth_for_these_limits": "the best for each doping", "are_only_lower_bounds": true}, "ground_state": {"method": "r²SCAN", "program": "our DFT code", "energy_above_hull_meV_per_atom": 88, "magnetic_order": "none"}, "notes_on_the_results": {"notes": ["The limits are from vacancies of Na, Pt, Ti and O; interstitial Na, Pt, Ti and O; the antisites Na on Pt, Na on Ti, Na on O, Pt on Na, Pt on Ti, Pt on O, Ti on Na, Ti on Pt, Ti on O, O on Na, O on Pt and O on Ti. Net charges are in brackets, with any spin. The elements' usual charges are no guide here, so each is taken with its electrons paired at growing charges of both signs, up to one that is too great for it, and beyond 4 only as far as its ions' full charges lead. One that involves only Na keeps its usual charge, though. Unpaired electrons are tried where one of those states has a level for them. A listed state needn't be the defect's stable one anywhere in the gap, and at a high charge may include carriers that the host traps beside it. A defect that rebuilds its bonds in a way that wasn't calculated may cost less, which would make a limit too hopeful. The supercell has 80 atoms, and its images lie 10.5 Å apart. There, at one mean-value k-point, away from Γ, VASP relaxed 300 defect structures with PBEsol, and then, with r²SCAN, each defect's best at each charge that it held. A relaxation stops, often at its first step in the second functional, once it is predicted to gain under 4 meV more in the first or 8 meV in the second, and that gain is counted. One that runs out of steps may have up to 50 meV left. The size correction (after Kumagai and Oba) uses a static permittivity of 10 to 25 by axis.", "Aligned by the mean electrostatic potential, HSE06's valence-band top lies 0.77 eV below r²SCAN's, and its conduction-band bottom 0.41 eV above r²SCAN's, whose gap is 0.99 eV with the supercell's settings. These values leave out spin–orbit coupling, which narrows the ground state's gap by 0.02 eV. The chemical potentials are bounded by the crystal's competing phases, calculated in our DFT code with r²SCAN at 0 K, and by O₂ at 1000 K and 1 bar, with free energies from CODATA and the NIST-JANAF tables. Any lower form of its own formula is ignored. These energies put the crystal 88 meV per atom above its competing phases of other formulas, so it is taken as level with them, which narrows the chemical potentials' range or fixes them. No growth is in equilibrium with so unstable a crystal. Its own atoms' chemical potentials are on average 0.09 eV higher than those that are used, and one element's may be many times that, which could shift a limit either way.", "p-type limit: −0.38 eV, counted from the valence-band top into the gap, and so inside the band. Only with the Fermi level there would Ti on Pt (2+) cost nothing. This is with chemical potentials, counted from the elements at 0 K, of −2.25 eV for Na, −0.21 eV for Pt, −8.18 eV for Ti and −1.10 eV for O, in equilibrium with O₂ gas at 1000 K and 1 bar, solid NaPt₃O₄ from the Materials Project, solid Na₂PtO₃ from the Materials Project and solid Na₂TiO₃ from Alexandria. The limit depends on how stable solid Na₂TiO₃ really is, for which only a predicted structure was used.", "In that growth, with the Fermi level at the valence-band top, the formation energies, in the order in which the donors would pin it, are 0.76 eV for Ti on Pt (2+), 1.57 eV for Ti on Na (3+), 1.98 eV for interstitial Pt (3+, spin 1/2), 1.49 eV for Pt on Na (2+, spin 1/2), 1.01 eV for interstitial Na (+), 2.17 eV for interstitial Pt (2+), 4.81 eV for interstitial Ti (4+), 1.27 eV for Pt on Na (+), 6.77 eV for Ti on O (4+), 3.90 eV for Pt on O (2+), 6.87 eV for Ti on O (3+, spin 1/2), 5.38 eV for interstitial Ti (2+), 5.90 eV for Ti on O (2+), 3.07 eV for Na on O (+), 3.30 eV for interstitial Pt (+, spin 1/2), 3.50 eV for Ti on Na (+) and 4.23 eV for Pt on O (+, spin 1/2). Where a defect costs more at a greater charge, by these energies it never takes that charge with the Fermi level in the gap. For a lower form of interstitial Ti (2+), a lower form of interstitial Ti (4+), interstitial Ti (+) and a lower form of Ti on O (4+) there is only a rough estimate from PBEsol, by which each would pin the Fermi level later. Ti on Pt (2+) has 5 O at 1.89 to 2.05 Å, where Pt had 4 O at 2.03 Å, and lies 0.5 Å off the site, and one O atom has moved 0.7 Å towards the defect's site.", "n-type limit: 1.54 eV, counted from the conduction-band bottom into the gap. With the Fermi level there, Na on Pt (−) costs nothing. This is with chemical potentials, counted from the elements at 0 K, of −2.04 eV for Na, 0.00 eV for Pt, −7.97 eV for Ti and −1.31 eV for O, in equilibrium with elemental Pt, solid NaPt₃O₄ from the Materials Project, solid Na₂PtO₃ from the Materials Project and solid Na₂TiO₃ from Alexandria.", "In that growth, with the Fermi level at the conduction-band bottom, the formation energies, in the order in which the acceptors would pin it, are −1.54 eV for Na on Pt (−), −1.78 eV for the Pt vacancy (2−), −2.30 eV for Na on Pt (3−), −0.72 eV for the Pt vacancy (−, spin 1/2), −0.55 eV for the Na vacancy (−), −1.04 eV for Na on Ti (3−), −1.36 eV for the Pt vacancy (4−), −0.98 eV for Ti on Pt (4−), −0.31 eV for Na on Ti (2−, spin 1/2), −0.22 eV for the Ti vacancy (3−, spin 1/2), 0.19 eV for the Ti vacancy (4−), 0.29 eV for O on Pt (2−), 0.80 eV for O on Pt (4−), 0.43 eV for the O vacancy (2−), 0.91 eV for Pt on Na (3−), 1.85 eV for O on Ti (6−), 0.94 eV for O on Na (3−), 1.90 eV for Pt on O (5−, spin 1/2), 1.93 eV for Pt on O (4−), 2.16 eV for O on Ti (4−), 1.68 eV for O on Pt (3−, spin 1/2), 1.25 eV for the Ti vacancy (2−, spin 1), 0.66 eV for Na on Ti (−, spin 1), 1.34 eV for Pt on Na (2−, spin 1/2), 1.36 eV for Ti on Pt (2−), 1.39 eV for O on Na (2−, spin 1/2), 1.60 eV for interstitial O (2−), 2.41 eV for Ti on Na (3−), 0.82 eV for the O vacancy (−, spin 1/2), 2.46 eV for O on Ti (3−, spin 1/2), 2.58 eV for Na on O (3−), 3.64 eV for interstitial Pt (4−), 3.85 eV for interstitial Pt (3−, spin 1/2), 2.76 eV for Pt on O (2−), 1.58 eV for O on Na (−), 3.20 eV for O on Ti (2−, spin 1), 3.83 eV for interstitial Pt (2−), 1.98 eV for interstitial O (−, spin 1/2), 2.18 eV for the Ti vacancy (−, spin 3/2), 6.86 eV for Ti on O (3−, spin 1/2), 3.08 eV for Pt on Na (−), 3.20 eV for Na on O (−), 3.21 eV for Pt on O (−, spin 1/2), 3.29 eV for Ti on Na (−), 7.32 eV for interstitial Ti (2−), 7.40 eV for Ti on O (2−), 4.11 eV for interstitial Pt (−, spin 1/2) and 4.25 eV for O on Ti (−, spin 3/2). Where a defect costs more at a greater charge, by these energies it never takes that charge with the Fermi level in the gap. For the O vacancy (4−), interstitial O (4−), a lower form of Pt on O (4−), a lower form of Ti on Pt (4−), Ti on O (4−), a lower form of O on Pt (4−) and O on Pt (6−) there is only a rough estimate from PBEsol, by which each would pin the Fermi level later. Na on Pt (−) has 4 O at 2.20 Å, where Pt had 4 O at 2.03 Å, and lies 0.4 Å off the site.", "The Pt vacancy (2+), the Pt vacancy (+), the Ti vacancy (2+), the Ti vacancy (+), the O vacancy (2+), the O vacancy (+), interstitial Pt (4+), interstitial Ti (3+), interstitial O (2+), interstitial O (+), Na on Pt (+), Na on Ti (+), Na on O (3+), Na on O (2+), Pt on Na (3+), Pt on Ti (2+), Pt on Ti (+), Pt on O (4+), Pt on O (3+), Ti on Pt (4+), Ti on Pt (+), Ti on Pt (3+), Ti on O (6+), Ti on O (5+), O on Na (+), O on Pt (2+), O on Pt (+), O on Ti (2+), O on Ti (+), the Pt vacancy (3−), interstitial Ti (4−), Na on Pt (2−) and O on Pt (−) are left out, since each doesn't hold that charge here, and takes electrons from the valence band or from distant atoms. Na on O (2−), Pt on Ti (2−) and Pt on Ti (−) are left out, since each doesn't hold that charge here, and gives electrons to the conduction band or to distant atoms. Whether a defect holds a charge was tested only in PBEsol or r²SCAN, so a state that is left out might be held with the Fermi level between r²SCAN's band edge and HSE06's. The p-type limit lies beyond r²SCAN's own band edge, so such a state could pin the Fermi level sooner. One of the runs for each of O on Na (+) and O on Na (3−) gave no usable energy, so a cheaper form may have been missed. A hole or an electron in a wide orbital that is made of a band's own states is taken to move with that band's edge from r²SCAN to HSE06. The formation energies above include that change, which is 0.77 eV for Pt on Na (2+, spin 1/2), 0.82 eV for Pt on Na (−) and 0.77 eV for O on Pt (3−, spin 1/2).", "A self-trapped hole in the perfect crystal, which isn't counted here, costs nothing with the Fermi level perhaps 0.28 eV above the valence-band top, so by this method it pins the Fermi level there first.", "The remaining notes are on the crystal's structure and ground state.", "In our tests on compounds of Rh, Ir, Pd, Pt or Au with oxygen or a halogen, so narrow a gap in r²SCAN was typically 45 to 65% narrower than HSE06's, which may itself be too wide."]}, "run_times": {"this_property": ["Our DFT code, r²SCAN single point (16 atoms, 48 k-points): 20 s on 4 vCPUs (Intel Xeon).", "Our DFT code, HSE06 single point with band energies (16 atoms, 100 k-points, bands at 1 k-point): 60 s on 16 vCPUs (AMD EPYC).", "Our DFT code, r²SCAN single point with band energies (16 atoms, 5×5×5 k-mesh, bands at 4 k-points): 26 s on 4 vCPUs (Intel Xeon).", "Our DFT code, r²SCAN DFPT Γ-point phonons, permittivity and Born charges with their ground state (16 atoms, 120 k-points, further k-points of its own for the field's response): 77 s on 16 vCPUs (AMD EPYC).", "pydefect, finite-size charge corrections, 368 runs: 1 to 4 s each on 4 vCPUs, summing to 13 min.", "Its runs, timed or not, include those on the perfect crystal, and any on an element, but not those behind its hull of competing phases."]}}